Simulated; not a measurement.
{"formula": "ZnTiN2", "space_group": "I-42d", "property": "spin–orbit splittings at the band edges", "method": {"name": "r²SCAN with spin–orbit coupling", "program": "dft", "known_error": "In our tests on 11 semiconductors with no atom heavier than tellurium, r²SCAN's split-off energies were typically 5% under the measured ones (in Carrier and Wei, arXiv:cond-mat/0403409), while its gaps are usually too narrow, and its spin splittings have had only one test against measurement (Sakano et al., arXiv:1205.3005)."}, "notes": ["The bands, and so the gap, were made self-consistent with spin–orbit coupling, with no atom moved.", "Coordinates of k are in the reciprocal axes of the conventional cell.", "The remaining notes are on the crystal's structure and ground state.", "The gap in r²SCAN is typically 20 to 30% too narrow, by our tests."], "structure": {"cell": {"a": 4.576, "c": 9.133}, "sites": [["Zn", "4a", 0, 0, 0], ["Ti", "4b", 0, 0, 0.5], ["N", "8d", 0.2726, 0.25, 0.125]], "relaxed_in": "r²SCAN", "starting_structure": "a calculated one from the Alexandria database"}, "values": {"r²SCAN_gap_without_the_coupling_eV": 1.99, "r²SCAN_gap_with_the_coupling_eV": 1.98, "valence_top_at": "near k = (0.35, 0.35, 0)", "conduction_bottom_at": "Γ", "valence_spin_splitting_meV": 14, "conduction_spin_splitting_meV": 0, "conduction_spin_splitting_coefficient_α_eV_Å": "under 0.05"}, "ground_state": {"method": "r²SCAN", "program": "dft", "energy_above_hull_meV_per_atom": 11, "magnetic_order": "none"}, "notes_on_the_results": {"notes": ["Without the coupling, neither edge is a threefold level that lies clear of the other bands, so no split-off energy is given.", "Spins at the valence edge: the band's two branches lie 14 meV apart. The edge is a valley away from the k-points at which time reversal makes them meet, so it has no Rashba coefficient. Of such points the band comes nearest to the edge at the zone-boundary point k = (0.5, 0, 0.5), 243 meV lower, near which its branches part by 2αk, with α of 0.05 eV Å along [2 0 1] and next to nothing across it.", "Spins at the conduction edge: the band's two branches lie within 1 meV of each other. Near Γ they have no splitting that is linear in k, or one with a coefficient under 0.05 eV Å.", "The remaining notes are on the crystal's structure and ground state.", "The crystal lies 11 meV per atom above another structure of this formula, one from the Materials Project in space group Pna2_1."]}, "run_times": {"this_property": ["r²SCAN+SOC single point with band energies (8 atoms, 5×5×5 k-mesh, with a search for the band edges): 29 s on 16 vCPUs (Intel Xeon)."]}}